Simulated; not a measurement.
{"film": "amorphous Ga–Zn oxide (Ga:Zn = 5:1)", "defect": "one added F", "series": "Added F atoms in amorphous Ga–Zn oxide (Ga:Zn = 5:1), from site to site", "method": "Plane-wave PAW DFT in our DFT code, at the one k-point (¼, ¼, ¼) and at the film's own fixed lattice. r²SCAN found the structures, with the middle of a smooth cutoff at 330 eV in the searches and then at 540 eV. HSE06, DD-PBE0 and HISS are single points at those structures, at 510 eV. DD-PBE0 has 1/ε∞ = 0.309 of exact exchange, by the film's calculated ε∞, and HISS is a double range-separated hybrid. An even number of electrons was relaxed without spin, and then tested for a lower magnetic state in r²SCAN, but not in the hybrids. \"HSE06, relaxed\" is no single point, but has each structure converged again in HSE06. At each charge DFT relaxed starting structures about the site. Where a first round of those gave a form of the wanted sort, with an even number of electrons, a learned potential proposed more. The lowest form of that sort was taken, which needn't be the lowest in the cell. Where hops were searched, it then settled, step by step, into any lower minimum that it reaches with its charge kept, either over less than 0.2 eV or, if that minimum is no hop away, by a way no higher than its lowest hop. The film wasn't annealed about it. Only the ion F⁻ was searched, between the film's atoms or in the place of an O that it pushes out. The first starts lay within about 3.5 Å of the chosen O, and were followed wherever they relaxed to. A formation energy has the Fermi level at the same method's conduction edge, counts F from ½F₂ at rest, and has Kumagai and Oba's correction for a charge's images. The edges are from a 2×2×2 mesh through Γ. Electrons that spread over more than a quarter of the atoms are the band's, and give no value. Atoms' charges and spins, lengths and harmonic wavenumbers are r²SCAN's, the last with all but the defect's own atoms held. A free energy adds the ideal gases, those atoms' modes and an O₂'s spin states, less the chosen O's three modes for each O of the film that those atoms include or replace, and no other change in the film's vibrations or edges. To see whether the glass itself had relaxed, each of r²SCAN's forms was undone and relaxed, which can miss a gain. A form one hop away wasn't, and may include one. It's the end of a hop that was recorded, and others may end lower. In, Ga and Zn count as bonded to O, F or N within 2.65, 2.35 and 2.5 Å, and to Cl within 0.35 more. Two anions are bonded within 2.1 Å, or 2.3 with Cl. A metal's count of O leaves out an added O₂. Its bond to O is broken or made if it passes that length by 0.15 Å on both sides. Coordinates are in Å from the middle of the defect's anions, or from the O that has most of a lone hole, as are a form's distances to the chosen site and to other forms. The film's change leaves out any atom that is added or taken out, with its bonds.", "film's_making": "The film is modelled by 8 cubic, periodic and stoichiometric cells of 174 atoms, with no surface and no hydrogen of their own. A learned potential cooled each from a melt, at 10 K/ps from 1,900 to 700 K, at no pressure. r²SCAN relaxed the cells to zero pressure, though a cube keeps a shear stress of about 1 GPa, and aged them: it put a vacancy (neutral, and +2) or a proton at each O, or a hydride beside each metal atom, relaxed, undid that and relaxed again, and kept any form that was over 0.04 eV lower with no O–O or metal–metal bond. A wider search can still find lower ones. A sputtered or ALD film isn't made so, and its structure may differ.", "known_errors": "At 30 sites of ten such defects in three compositions, r²SCAN's search was repeated with up to twice the starts and other random shakes. Of their 55 forms, 51 kept their energy within 0.05 eV. The other four differed by 0.3 to 0.5 eV (20 to 35% of r²SCAN's mean gap), two each way, so a search can miss a lower form. In cells four times as large, relaxed again in r²SCAN at the lower cutoff and with no new search, 55 formation energies moved by 0.13 eV, and 39 levels by 0.12 (root mean squares; both about 9% of that gap). Those of charged added O, of two holes and of two trapped electrons moved by up to 0.5. At the same structures, 16 r²SCAN levels differed in VASP by 0.04 eV, and 47 formation energies by 0.08 (root mean squares; 3 and 6% of that gap).", "lab_check": "No energy or level of this defect in an amorphous film was compared with a measurement, so those and their trends with composition are unchecked. In crystals, the enthalpies of making ZnF₂ and GaF₃ from their metals' oxides and F₂, with O₂ given off, were compared with measured ones, at 298 K and with r²SCAN's harmonic modes. HSE06's were 2.5% off (0.05 eV for each F; a root mean square), within our bar of 0.2 eV, r²SCAN's and DD-PBE0's 3%, and HISS's 6%. HSE06's gap of amorphous InGaZnO₄ is 21% under measured ones, and DD-PBE0's and HISS's are 8 to 9% over.", "cell": {"atoms": "Ga60 Zn12 O102", "side_Å": 12.8, "film's_density_g/cm³": 5.2}, "site": "cell 8, site 161, an O that was chosen at random, apart from its cell's others", "cell's_gap_eV": {"r²SCAN": 2.38, "HSE06": 3.63, "DD-PBE0": 4.95, "HISS": 4.63, "HSE06, relaxed": 3.66}, "calculated_static_permittivity_in_the_correction": 11.0, "charges": [{"charge": "−1", "starting_structures": "45", "it_is": "a fluoride ion", "its_anions": [{"atom": "F", "its_metals_(and_how_many_O_each_has)": "Ga at 1.93 Å (5 O), Ga at 2.18 Å (4 O)", "Bader_charge_e": -0.8}], "from_the_chosen_site_Å": 4.4, "film's_change": {"furthest_move": "O by 0.49 Å"}, "atoms_within_3.5_Å_xyz": "F 0.00 0.00 0.00; Ga 1.88 0.25 -0.35; Ga -0.13 1.81 1.21; O 1.65 1.28 1.36; O -1.26 2.27 -0.29; O -0.81 0.56 -2.58; O 1.56 1.67 -1.58; O 2.41 -1.24 0.71; O -2.78 -0.63 -0.08; O -1.36 1.02 2.36; O 1.87 -1.08 -1.97; Ga -0.12 2.35 -1.80; Ga -2.38 0.04 -1.78; Ga -2.88 0.59 1.33; O -0.31 -2.20 -2.42; Ga 0.46 -0.68 -3.24; Zn 2.23 -0.23 2.47; O 0.34 -3.42 -0.04", "its_own_atoms'_wavenumbers_cm⁻¹": [415, 254, 231], "formation_energy_eV": {"r²SCAN": -3.5, "HSE06": -3.5, "DD-PBE0": -4.09, "HISS": -4.07, "HSE06, relaxed": -3.51}, "of_which_the_images'_correction_in_r²SCAN_eV": 0.13, "to_add_for_a_free_energy_eV": {"against": "1 bar of F₂", "100 °C": 0.33, "250 °C": 0.46}}], "note_on_the_runs": "A run of rough relaxations has up to four, with the time of all and the steps of the longest.", "run_times": ["rough r²SCAN relaxations of a search, in our DFT code, 14 runs (174 to 175 atoms): 65 to 1,130 s each on 4 vCPUs (AMD EPYC, Intel Xeon).", "relaxations with a learned potential, and not DFT (175 atoms): 9 s on one shared H100.", "r²SCAN relaxation and single point, in our DFT code, 2 runs (174 to 175 atoms): 141 to 403 s each on 8 vCPUs (AMD EPYC, Intel Xeon).", "single points in HSE06, DD-PBE0, HISS, with the search for lower states, in our DFT code, 2 runs (174 to 175 atoms): 38 to 50 s each on one H100.", "HSE06 relaxation and single point, in our DFT code, 2 runs (174 to 175 atoms): 28 to 32 s each on one H100.", "r²SCAN force constants by finite differences, in our DFT code, 2 runs (174 to 175 atoms): 243 to 262 s each on 8 vCPUs (AMD EPYC).", "the molecule F₂ in each method, with its modes, in our DFT code (2 atoms): 155 s on 8 vCPUs (AMD EPYC).", "single points in r²SCAN, HSE06, DD-PBE0, HISS, with the search for lower states, in our DFT code (174 atoms): 127 s on one H100.", "single points in HSE06, with the search for lower states, in our DFT code (174 atoms): 49 s on one H100."]}